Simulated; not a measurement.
{"formula": "Na2Po5", "space_group": "C2/m", "property": "optical response and colour of a metal", "method": {"name": "r²SCAN+rVV10", "program": "dft", "known_error": "In our tests on 21 metals, its reflectance near 633 nm missed the measured one by 4 percentage points in the median, but by 19 to 28 in copper, TiN and AuAl₂, and in an earlier test by 38 in VN."}, "notes": ["The spectrum is that of independent particles, without local fields or spin–orbit coupling. The free electrons' damping isn't calculated, but taken as 0.1 eV. The transitions between bands are smeared by 0.1 eV, and their lifetimes, which would smooth peaks and dips, are left out.", "The lowest plasmon is taken as the first energy at which ε₁ rises through zero with an ε₂ under 2, or under 5 if that zero is sharp. The strongest peak of energy loss can lie far higher. Over 8 eV ε₁ often grazes zero, so the plasmon can be many eV wide, and another zero could have counted. Its energy hasn't been tested against measurement.", "The remaining notes are on the crystal's structure and ground state.", "Nearly all the compounds of Po from which the hull is built are copies of like elements' compounds, so a missing competing phase is likelier than usual."], "structure": {"cell": {"a": 10.535, "b": 8.637, "c": 5.916, "beta": 111.63}, "sites": [["Na", "4i", 0.3276, 0, 0.6867], ["Po", "2a", 0, 0, 0], ["Po", "8j", 0.1136, 0.2634, 0.759]], "relaxed_in": "r²SCAN+rVV10", "starting_structure": "a guess, made by putting other elements into another crystal's structure, with its cell estimated from like compounds, by learned potentials and a fit to DFT's volumes"}, "values": {"unscreened_plasma_energy_of_free_electrons_eV": 3.8, "least_unscreened_plasma_energy_over_polarisations_eV": 1.73, "polarisation_of_plasmon_and_onset": "in the direction in which the crystal conducts best", "lowest_plasmon_eV": 13.06, "interband_onset_eV": null, "reflectance_percent": {"450 nm": 55, "550 nm": 56, "633 nm": 57, "650 nm": 57}, "permittivity_at_633_nm": {"ε1": 0.02, "ε2": 14}, "interband_ε2": {"0.5 eV": 38, "0.75 eV": 20, "1 eV": 13, "1.25 eV": 9.5, "1.5 eV": 12, "2 eV": 14, "3 eV": 8.3, "5 eV": 4.8}, "colour_CIELAB": {"L*": 80, "a*": 1, "b*": 1, "C*": 1}, "sunlight_absorbed_by_an_opaque_piece_percent": 46, "daylight_through_a_10_nm_film_percent": 29, "width_of_hyperbolic_range_eV": 1.4, "absorption_of_a_small_sphere_in_water_um2_per_um3": {"400 to 700 nm": 20, "700 to 1350 nm": 2.8}, "mean_interband_ε2_from_800_to_2500_nm": 16}, "ground_state": {"method": "r²SCAN+rVV10", "program": "dft", "energy_above_hull_meV_per_atom": 91, "magnetic_order": "none"}, "notes_on_the_results": {"notes": ["A reflectance is a flat surface's at normal incidence, and the colour is that of its mirror reflection in daylight. They and ε are means over polarisations. The film is free-standing, and the sunlight is AM1.5G. The sphere is far smaller than the wavelength, and a value for a range is a mean over photon energy.", "The crystal is so anisotropic that the film is calculated from the whole tensor of ε, and not from its mean. The film's value is the daylight that passes through flat grains which are much wider than the wavelength, averaged over all their orientations, for unpolarised light that falls face on. A single crystal 10 nm thick would pass 21 to 36%, depending on its orientation. A film whose grains are far smaller than its thickness would pass 30%, by Bruggeman's effective medium. We haven't tested either model of the grains against a measured film, and grains of a size between them can give a value outside both.", "The free electrons' plasma energy is 3.80 eV (5.9 at 49° from c, 2.4 along b and 1.7 at 27° from a). The plasmon is given for light polarised in the direction in which the crystal conducts best. That polarisation's ε₁ first rises through zero at 4.48 eV, but with an ε₂ of 3.1 that is too damped to count as a plasmon. With such a loss a zero counts only if its width is under a fifth of its energy, and this one's width is 2.40 eV. The lowest zero that is sharp, or has little loss, is the plasmon at 13.06 eV.", "Up to 8 eV, the mean ε₂ of the transitions between bands has local peaks of 16 at 1.8 eV and 5.2 at 5.8 eV. For light polarised in the direction in which the crystal conducts best, the ε₂ of the transitions between bands is already over 1 at 0.3 eV, the lowest energy that is looked at, so no onset is given. A clear window, in which it stays under 1 just above the plasmon, is looked for only where the plasmon lies under 5 eV.", "At 633 nm, by axis, ε is −14 + 9.1i at 54° from c, 2.4 + 24i along b and 12 + 10i at 33° from a. Depending on the polarisation, the reflectance runs from 38 to 77%, a contrast of 38 points by the unrounded values.", "Between 0.5 and 5 eV, a small sphere of it in water absorbs with its most prominent peak at 3.72 eV, where its cross-section for each volume is 79 μm² per μm³ and ε is −2.4 + 2.7i for the polarisation that absorbs most. The sphere's plasmon needs ε₁ near −3.5 and a small ε₂.", "From 0.71 eV to 2.11 eV the crystal is hyperbolic: ε₁ is negative for one polarisation and positive for another, and in both larger in size than ε₂. The loss matters least at 1.32 eV, where ε is −32 + 17i at 50° from c and 15 + 5.8i at 29° from a. Its lower end is set by the positive ε₁, and just beyond it ε is 5.8 + 5.9i at 28° from a. Its upper end is set by the positive ε₁, and just beyond it ε is 12 + 12i at 34° from a."]}, "run_times": {"this_property": ["r²SCAN+rVV10 single point with independent-particle optics (7 atoms, 256 k-points, 67 empty bands, k·p interpolation between the k-points): 17 min on 16 vCPUs (Intel Xeon)."]}}